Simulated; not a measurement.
{"material": "amorphous SiO₂/largely crystalline HfO₂ with an oxide layer of 50% Rb and 50% Tb", "family": "dipole layers between amorphous silica and largely crystalline hafnia", "design": {"dopant": "Rb", "codopant": "Tb", "share": 50}, "added_cations_1e14_per_cm2": {"Rb": 3.63, "Tb": 3.63}, "method": "Learned potentials made this structure. NEP89 quenched the two films, and PET-MAD relaxed them, and then, with every mass set to 25 u, melted the middle of the stack at 5000 K, held it at 3200 K for 4.5 ps, cooled it to 1400 K in 9 ps and then to 100 K, and relaxed it. r²SCAN in our DFT code at 500 eV (PAW, Γ point, dipole correction) then relaxed it for up to 12 steps, towards 0.12 eV/Å. Atoms tagged 0 stayed where the potentials put them, and those tagged 2 moved as one body. The undoped stacks' and crystalline oxides' values were calculated beforehand in our DFT code, with the same PAW files. A threshold shift is the vacuum step of a blank, which is the same stack with a layer of HfO₂, less this stack's. The learned potential is poor for open 4f shells, so it melted Y in place of Tb, and only the DFT relaxation tells the two apart. There Tb is trivalent, with its 4f electrons held in the core, so their levels are left out of the gap.", "check_against_measurements": "This method missed its check: for six elements, differences between mean shifts were 0.32 V off, where 0.25 was allowed and predicting no change gives 0.44. That supports a large change's direction, and not its size. The other quantities are unchecked. No measured shift was compared for Rb. No measured shift was compared for Tb.", "limits": "There is no silicon channel, gate metal or fixed charge, and the layer was put at the interface by hand. The potentials have no explicit long-range electrostatics. PET-MAD's energies favour large dipoles more than r²SCAN's do, so it probably exaggerates differences between layers. The slab's free faces can set its gap. The melt's height is fixed by an assumed volume for each oxide, which the added thickness mostly repeats.", "note": "This is one small glass. Its step scatters from glass to glass by 0.6 to 1.2 V, depending on the layer, so only the mean of many is a prediction. A state's shares are as our DFT code divides it among the atoms, and another division would give other shares.", "caution": "Some of these results are doubtful; see the notes after them.", "zero_of_the_shifts": "The blank only adds HfO₂ to HfO₂, which should shift nothing, yet its vacuum step lies 0.26 ± 0.05 V from that of the stack with no layer, for an unknown cause. So the zero of these shifts is unsure by about that much, and those from the blank were mostly more negative than the measured ones.", "threshold_shift_of_all_cells_V": {"mean": -1.155, "standard_error": 0.095, "cells": 125, "mean_from_the_stack_with_no_layer": -0.887}, "r2SCAN": {"vacuum_step_hafnia_less_silica_eV": -1.303, "slab_gap_eV": 3.7, "highest_filled_state_shares": {"O": 0.94, "Si": 0.02, "Hf": 0.0, "Tb": 0.01, "Rb": 0.03}, "lowest_empty_state_shares": {"O": 0.47, "Si": 0.0, "Hf": 0.45, "Tb": 0.01, "Rb": 0.06}, "threshold_shift_V": 0.353, "largest_force_left_eV_per_angstrom": 0.339, "dopants": {"Rb": {"effective_coordination_number": 6.45, "oxygen_bond_angstrom": 2.975, "share_of_its_oxygens_on_Si": 0.45, "share_of_its_oxygens_on_Hf": 0.5}, "Tb": {"effective_coordination_number": 5.83, "oxygen_bond_angstrom": 2.318, "share_of_its_oxygens_on_Si": 0.33, "share_of_its_oxygens_on_Hf": 0.61}}, "Si_O_Si_bridges": 46, "oxygens_on_one_Si": 5, "O_O_bonds": 0}, "structure_from_the_learned_potentials": {"cell_angstrom": [10.5, 10.5, 29.0], "elements": "O O O O Si O O Si O O O Si O O Si O O Si O O O O O O O O O O Si O Si O Si O O Si O Si O O O O Si O Si O O Si O O Si Si Si O O Si O O O O O Si Si O Si Si O Si Si Si O O O O O O O O O O Hf Hf Hf Hf Hf O Hf O O Hf Hf O O O O O O O O Hf O O O Hf Hf O Hf O O Hf Hf O Hf O O Hf O O O O O O Hf O O Hf Hf Hf O O Hf Hf Hf O Hf O O O O O O O O O O Tb Tb O O Rb O O Rb O Rb O O Tb Tb Rb", "tags": "0100001010110000100011001011011001110111011010101010100011111110001101102121212122212111221212222211221212211112222121111221121121112222111112211111111111111111", "positions_angstrom": [[1.927, 1.31, 7.541], [8.846, 6.02, 10.223], [3.949, 4.829, 5.77], [0.362, 1.265, 5.42], [1.901, 1.433, 5.908], [4.692, 8.739, 5.286], [6.502, 5.424, 9.852], [2.369, 4.428, 5.9], [9.984, 4.063, 11.57], [0.579, 6.617, 7.344], [0.615, 6.326, 11.846], [7.34, 6.472, 10.828], [9.398, 4.539, 7.121], [5.057, 4.369, 7.971], [8.849, 8.543, 5.966], [2.846, 0.21, 5.394], [1.722, 3.029, 12.104], [0.757, 1.27, 8.658], [10.086, 7.746, 5.244], [2.122, 8.178, 5.765], [10.116, 1.473, 11.576], [7.525, 2.914, 17.915], [7.41, 8.107, 5.333], [7.438, 3.297, 8.346], [5.783, 3.036, 10.372], [5.612, 6.641, 6.579], [4.593, 7.951, 9.437], [10.247, 8.175, 9.703], [5.364, 5.053, 6.54], [1.525, 8.818, 11.669], [6.551, 2.328, 11.643], [6.166, 9.104, 7.404], [8.04, 3.655, 6.869], [4.182, 3.603, 12.818], [0.524, 5.145, 9.44], [8.74, 8.558, 9.132], [9.86, 1.13, 7.853], [0.444, 2.781, 11.171], [5.681, 0.995, 12.084], [0.759, 2.588, 9.591], [2.357, 2.89, 5.346], [8.613, 10.184, 9.476], [0.377, 9.301, 10.671], [6.804, 4.389, 6.059], [10.218, 5.506, 10.774], [1.598, 4.3, 7.355], [4.352, 9.317, 11.63], [5.981, 8.136, 6.096], [7.775, 1.532, 10.961], [1.528, 5.65, 5.145], [4.619, 0.309, 11.032], [9.491, 1.085, 6.266], [6.191, 4.031, 9.14], [8.904, 10.156, 5.814], [3.611, 9.394, 7.592], [0.962, 7.053, 5.826], [6.995, 3.245, 12.879], [0.922, 0.0, 9.694], [7.494, 7.948, 9.988], [3.379, 1.322, 11.253], [9.599, 9.691, 11.688], [8.942, 0.477, 10.89], [4.462, 7.791, 11.048], [8.875, 8.168, 7.54], [4.966, 9.235, 8.483], [0.256, 5.11, 7.859], [5.759, 7.022, 11.607], [1.75, 7.368, 12.392], [3.306, 9.262, 5.992], [3.172, 2.346, 12.571], [5.107, 0.031, 9.492], [8.444, 2.309, 6.046], [2.538, 6.555, 23.793], [2.583, 0.114, 20.125], [2.534, 1.306, 23.796], [4.293, 0.369, 18.026], [6.036, 8.995, 23.851], [9.749, 2.468, 19.009], [4.283, 1.345, 21.842], [4.503, 6.576, 14.651], [9.536, 5.184, 22.321], [4.286, 2.598, 23.426], [0.787, 7.847, 23.423], [9.37, 3.848, 17.499], [7.785, 7.848, 23.423], [2.724, 8.633, 16.436], [0.63, 6.414, 19.761], [9.444, 0.193, 20.196], [7.785, 1.348, 21.841], [0.786, 2.597, 23.424], [0.742, 1.276, 19.71], [2.536, 8.995, 23.855], [7.409, 8.101, 18.627], [0.787, 4.069, 22.035], [0.782, 1.346, 21.839], [2.536, 3.746, 23.853], [9.534, 6.552, 23.793], [7.783, 6.597, 21.839], [2.442, 5.432, 20.082], [2.633, 9.319, 18.311], [6.034, 6.554, 23.793], [9.536, 3.743, 23.847], [7.7, 5.93, 12.377], [2.538, 10.434, 22.326], [9.367, 9.311, 18.45], [6.036, 1.305, 23.796], [6.036, 5.184, 22.322], [6.02, 2.634, 19.912], [2.729, 5.746, 16.865], [7.931, 6.563, 19.794], [4.26, 1.61, 19.627], [7.785, 9.32, 22.035], [6.036, 10.434, 22.326], [9.536, 8.992, 23.847], [6.036, 3.746, 23.85], [7.743, 1.514, 19.573], [4.284, 6.595, 21.836], [4.304, 8.245, 18.619], [5.902, 8.526, 16.416], [7.002, 5.205, 14.953], [5.575, 5.808, 17.34], [4.286, 4.068, 22.036], [4.285, 7.846, 23.423], [9.538, 8.412, 16.709], [9.611, 7.843, 19.829], [7.786, 2.598, 23.424], [5.89, 9.426, 18.247], [6.146, 4.275, 18.508], [4.286, 9.318, 22.037], [0.576, 4.919, 18.151], [2.589, 4.444, 18.41], [4.287, 7.082, 16.488], [9.537, 10.433, 22.324], [0.79, 9.32, 22.037], [2.536, 5.183, 22.323], [7.785, 4.07, 22.034], [6.013, 0.119, 20.076], [4.336, 3.387, 18.176], [7.782, 0.118, 18.099], [9.49, 5.308, 20.253], [0.694, 10.421, 18.197], [9.536, 1.301, 23.796], [0.785, 6.594, 21.839], [1.617, 7.434, 13.983], [2.258, 2.572, 19.298], [7.646, 6.82, 16.304], [0.832, 7.209, 16.104], [9.615, 3.21, 15.697], [3.225, 6.957, 11.754], [4.086, 9.606, 14.268], [8.1, 5.444, 18.013], [1.339, 7.776, 18.503], [2.01, 4.522, 14.426], [2.941, 1.575, 13.952], [5.466, 2.322, 15.316], [6.283, 5.399, 20.14], [9.628, 5.97, 15.459], [8.716, 4.574, 13.923], [5.599, 5.341, 13.197], [0.321, 0.671, 14.599]]}, "structure_after_r2SCAN": {"cell_angstrom": [10.5, 10.5, 29.0], "elements": "O O O O Si O O Si O O O Si O O Si O O Si O O O O O O O O O O Si O Si O Si O O Si O Si O O O O Si O Si O O Si O O Si Si Si O O Si O O O O O Si Si O Si Si O Si Si Si O O O O O O O O O O Hf Hf Hf Hf Hf O Hf O O Hf Hf O O O O O O O O Hf O O O Hf Hf O Hf O O Hf Hf O Hf O O Hf O O O O O O Hf O O Hf Hf Hf O O Hf Hf Hf O Hf O O O O O O O O O O Tb Tb O O Rb O O Rb O Rb O O Tb Tb Rb", "tags": "0100001010110000100011001011011001110111011010101010100011111110001101102121212122212111221212222211221212211112222121111221121121112222111112211111111111111111", "positions_angstrom": [[1.927, 1.31, 7.541], [8.674, 5.968, 10.001], [3.949, 4.829, 5.77], [0.362, 1.265, 5.42], [1.901, 1.433, 5.908], [4.692, 8.739, 5.286], [6.311, 5.23, 10.063], [2.369, 4.428, 5.9], [9.803, 4.116, 11.456], [0.579, 6.617, 7.344], [0.409, 6.374, 11.72], [7.221, 6.451, 10.762], [9.398, 4.539, 7.121], [5.057, 4.369, 7.971], [8.849, 8.543, 5.966], [2.846, 0.21, 5.394], [1.373, 2.825, 12.069], [0.757, 1.27, 8.658], [10.086, 7.746, 5.244], [2.122, 8.178, 5.765], [9.61, 1.654, 11.136], [7.305, 2.89, 17.381], [7.41, 8.107, 5.333], [7.438, 3.297, 8.346], [5.746, 2.733, 10.186], [5.612, 6.641, 6.579], [4.583, 7.904, 9.357], [10.156, 8.176, 9.739], [5.364, 5.053, 6.54], [1.451, 8.789, 11.681], [6.29, 2.076, 11.579], [6.166, 9.104, 7.404], [8.04, 3.655, 6.869], [3.88, 3.559, 12.508], [0.48, 5.158, 9.433], [8.669, 8.515, 9.106], [9.86, 1.13, 7.853], [0.199, 2.812, 10.999], [5.129, 1.05, 12.13], [0.756, 2.641, 9.499], [2.357, 2.89, 5.346], [8.493, 10.133, 9.39], [0.339, 9.314, 10.659], [6.804, 4.389, 6.059], [10.04, 5.549, 10.66], [1.598, 4.3, 7.355], [4.09, 9.257, 11.507], [5.981, 8.136, 6.096], [7.299, 0.837, 11.327], [1.528, 5.65, 5.145], [4.3, 0.263, 10.938], [9.491, 1.085, 6.266], [6.139, 3.923, 9.135], [8.904, 10.156, 5.814], [3.611, 9.394, 7.592], [0.962, 7.053, 5.826], [6.812, 3.126, 12.651], [0.891, -0.001, 9.69], [7.386, 7.916, 9.92], [3.021, 1.246, 11.009], [9.607, 9.776, 11.672], [8.699, 0.354, 10.827], [4.343, 7.741, 10.949], [8.875, 8.168, 7.54], [4.966, 9.235, 8.483], [0.256, 5.11, 7.859], [5.673, 7.072, 11.551], [1.654, 7.268, 12.259], [3.306, 9.262, 5.992], [2.922, 2.248, 12.376], [5.026, 0.022, 9.493], [8.444, 2.309, 6.046], [2.265, 6.481, 23.291], [2.307, 0.048, 19.635], [2.261, 1.232, 23.294], [4.029, 0.317, 17.524], [5.763, 8.922, 23.35], [9.494, 2.437, 18.524], [4.01, 1.272, 21.34], [4.441, 6.563, 14.283], [9.264, 5.11, 21.82], [4.013, 2.525, 22.924], [0.514, 7.774, 22.922], [9.128, 3.87, 16.912], [7.512, 7.774, 22.921], [2.447, 8.587, 16.008], [0.358, 6.326, 19.295], [9.171, 0.126, 19.687], [7.512, 1.274, 21.339], [0.513, 2.524, 22.922], [0.461, 1.211, 19.199], [2.264, 8.922, 23.353], [7.134, 8.075, 18.202], [0.515, 3.996, 21.534], [0.509, 1.273, 21.338], [2.263, 3.673, 23.351], [9.262, 6.478, 23.292], [7.51, 6.524, 21.337], [2.178, 5.34, 19.63], [2.364, 9.271, 17.863], [5.761, 6.481, 23.292], [9.263, 3.67, 23.345], [7.66, 5.964, 12.283], [2.265, 10.36, 21.825], [9.066, 9.234, 17.959], [5.763, 1.232, 23.294], [5.763, 5.11, 21.821], [5.804, 2.56, 19.387], [2.532, 5.687, 16.47], [7.654, 6.504, 19.313], [4.031, 1.542, 19.138], [7.513, 9.247, 21.534], [5.763, 10.361, 21.824], [9.264, 8.918, 23.345], [5.764, 3.672, 23.348], [7.547, 1.504, 19.032], [4.011, 6.522, 21.335], [4.034, 8.197, 18.175], [5.658, 8.5, 15.996], [6.768, 4.926, 14.683], [5.335, 5.82, 16.923], [4.013, 3.995, 21.534], [4.013, 7.772, 22.922], [9.246, 8.269, 16.256], [9.355, 7.761, 19.321], [7.513, 2.525, 22.922], [5.616, 9.385, 17.814], [5.911, 4.228, 18.02], [4.013, 9.245, 21.535], [0.349, 4.875, 17.667], [2.345, 4.351, 17.981], [4.021, 7.061, 16.081], [9.265, 10.36, 21.822], [0.517, 9.246, 21.535], [2.263, 5.11, 21.822], [7.512, 3.997, 21.533], [5.7, 0.057, 19.601], [4.095, 3.332, 17.712], [7.504, 0.08, 17.6], [9.219, 5.237, 19.762], [0.41, 10.344, 17.695], [9.263, 1.228, 23.294], [0.512, 6.521, 21.337], [1.531, 7.164, 13.839], [1.993, 2.481, 18.783], [7.292, 6.736, 15.862], [0.59, 7.008, 15.858], [9.452, 2.936, 15.256], [3.086, 6.847, 11.532], [4.017, 9.685, 14.099], [7.8, 5.401, 17.583], [1.11, 7.7, 18.077], [1.722, 4.27, 14.282], [2.764, 1.513, 13.782], [5.321, 2.214, 15.065], [6.012, 5.322, 19.665], [9.379, 5.588, 15.37], [8.535, 4.334, 13.634], [5.412, 5.201, 12.905], [0.207, 0.421, 14.378]]}, "notes_on_the_results": {"known_limit": "Where our DFT code holds a lanthanide's 4f shell in the core, it uses pslibrary's PAW files with an added f projector. That projector was set by agreement with VASP, so a repeat in VASP isn't wholly independent. "}, "run_times": ["melt and quench of 2 cells with the learned potential PET-MAD, 64 runs (160 atoms): 2,003 to 4,885 s each on 4 vCPUs (AMD EPYC, Intel Xeon).", "r²SCAN relaxation in our DFT code, 125 runs (160 atoms): 117 to 984 s each on 16 vCPUs (AMD EPYC, Intel Xeon).", "HSE06 single point in our DFT code, 4 runs (160 atoms): 508 to 634 s each on 16 vCPUs (AMD EPYC)."]}